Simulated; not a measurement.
{"formula": "Ta2NiS5", "space_group": "Cmcm", "property": "the band gap in LAK, TASK, mTASK or HLE17, semilocal stand-ins for a hybrid", "method": {"name": "a meta-GGA made for gaps, starting from the crystal as relaxed in r²SCAN+rVV10", "program": "VASP 6.6.1", "settings": {"functional": "LAK"}, "run_in": "LAK", "in_general": "Each meta-GGA is self-consistent on the ground state's structure and magnetic order, without spin–orbit coupling. Against measured gaps, our mean signed errors for s–p semiconductors and for insulators over 4.5 eV were: TASK +0.1 and −0.5 eV, mTASK +0.4 and +0.5, LAK −0.2 and −2.4, HLE17 −0.3 and −1.7, and r²SCAN −0.6 and −2.5. All were low for oxides with empty d shells, and TASK averaged −0.7 in oxides and fluorides. VASP gives the levels, and our own scripts find the band edges. Any check in GPAW calls Libxc through a wrapper of our own for LAK and HLE17, and makes some of its PAW files afresh."}, "values": {"band_gap_in_LAK_in_eV": 0.09, "excess_of_the_least_direct_gap_over_the_band_gap_in_LAK_in_eV": 0}, "structure": {"cell": {"a": 3.415, "b": 12.221, "c": 15.107}, "sites": [["Ni", "4c", 0, 0.2003, 0.25], ["Ta", "8f", 0, 0.2777, 0.6092], ["S", "4c", 0, 0.8196, 0.25], ["S", "8f", 0, 0.0862, 0.1368], ["S", "8f", 0, 0.3512, 0.0493]], "relaxed_in": "r²SCAN+rVV10", "starting_structure": "a calculated one from the Materials Project"}, "notes_on_the_results": {"notes": ["Band gap in LAK, by VASP, on the structure that r²SCAN+rVV10 gave: 0.09 eV, direct, at Γ.", "Band gap in r²SCAN+rVV10 itself, by our DFT code in the ground state: none, or under 0.05 eV, as the valence and conduction bands touch or nearly do. The valence bands' top is at a point near k = (0.01, 0.03, 0), and the conduction bands' bottom at a point near k = (0, 0.07, 0.33). The bands cross or nearly do, for instance at a point near k = (0.01, 0.03, 0). Here k is in the reciprocal axes of the conventional cell."]}, "run_times": {"this_calculation": ["VASP, LAK ground state and band-edge search (16 atoms, 96 k-points): 17 min on 16 vCPUs (AMD EPYC)."]}}